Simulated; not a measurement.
{"formula": "KYPdCl6", "space_group": "P312", "property": "refractive index and optical absorption", "method": {"name": "r²SCAN+rVV10 by independent particles, moved to HSE06's gap, without excitons, local fields, phonons or spin–orbit coupling", "program": "dft", "known_error": "We have no test on magnets, and in our tests on 54 other crystals with direct gaps over 1.2 eV, it missed the refractive index measured below the gap by 3% on average."}, "notes": ["In a magnet one shift for all transitions is crude, and those within an ion's own shell, which colour many such crystals, are missing.", "The onsets share the error of HSE06's gap. In our one test on a magnet of a 4d or 5d metal HSE06's gap was about 2 eV wider than the measured one, and in 44 magnetic insulators of 3d metals it missed by 0.7 eV on average.", "The remaining notes are on the crystal's structure and ground state.", "Without a U, the gap in r²SCAN+rVV10 of a compound with moments on an open d shell can be several times too narrow.", "r²SCAN+rVV10 can choose the wrong magnetic order, or give one to a crystal that really has none."], "values": {"refractive_index_at_long_wavelengths": 1.77, "electronic_permittivity": 3.12, "refractive_index_at_589_nm": 1.82, "refractive_index_at_589_nm_by_polarisation": {"across c": 1.83, "along c": 1.79}, "birefringence_at_long_wavelengths": 0.027, "birefringence_at_589_nm": 0.031, "abbe_number": 18, "onset_of_direct_absorption_at_1_per_μm_eV": 2.82, "onset_above_band_gap_eV": 0.07, "onset_of_direct_absorption_at_10_per_μm_eV": 3.61, "direct_absorption_at_589_nm_per_μm": 0, "efficiency_of_an_ideal_solar_cell_0.5_μm_thick_by_direct_absorption_percent": 3.1}, "structure": {"cell": {"a": 6.639, "c": 6.758}, "sites": [["K", "1a", 0, 0, 0], ["Y", "1d", "1/3", "2/3", 0.5], ["Pd", "1f", "2/3", "1/3", 0.5], ["Cl", "6l", 0.3709, 0.0125, 0.2801]], "relaxed_in": "r²SCAN+rVV10", "starting_structure": "a calculated one from the Alexandria database"}, "ground_state": {"method": "r²SCAN+rVV10", "program": "dft", "energy_above_hull_meV_per_atom": 66, "magnetic_order": "antiferromagnetic"}, "notes_on_the_results": {"notes": ["Every transition is moved up by 1.21 eV, which makes the least direct gap 2.77 eV, as in HSE06. That is also its band gap, to within 0.02 eV.", "The transition across r²SCAN+rVV10's least direct gap is forbidden or nearly so: its Kane energy 2|p|²/m is under 0.01 eV. No transition at that point up to 3.0 eV higher has a mean Kane energy of 1 eV.", "The polarisations' onsets lie close together: their spread, from where one reaches 1 per μm to where all do, is 0.04 eV.", "Up to 10 eV, the mean ε₂, smoothed by 0.1 eV, has 6 peaks, of which the lowest in energy and the most prominent are 0.51 at 3.6 eV, 2.0 at 4.4 eV, 2.2 at 5.9 eV and 4.7 at 9.5 eV.", "Sunlight (AM1.5G) offers 3.5 mA/cm² above the band gap of 2.75 eV, of which a film 500 nm thick on a mirror, with no reflection at its front, absorbs 1.4. With only the radiative loss of a perfect absorber with that gap, a film's efficiency would be 3.1%."]}, "run_times": {"this_property": ["HSE06 single point with band energies (18 atoms, 32 k-points, bands at 2 k-points, spin-polarised): 2.4 min on 16 vCPUs (Intel Xeon).", "r²SCAN+rVV10 single point with independent-particle optics (18 atoms, 96 k-points, 192 bands, k·p interpolation between the k-points, spin-polarised): 83 s on 16 vCPUs (Intel Xeon).", "r²SCAN+rVV10 single point with independent-particle optics (18 atoms, 96 k-points, 1 k-point for the optics, 54 empty bands, spin-polarised): 47 s on 16 vCPUs (Intel Xeon).", "Together these used 72 vCPU-minutes."]}}